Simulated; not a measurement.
{"film": "amorphous InGaZnO₄", "defect": "one H in an oxygen vacancy", "method": "Plane-wave PAW DFT in VASP 6.6.1, with the potentials In_d, Ga_d_GW, Zn, O and H, at 450 eV, in a periodic amorphous cell of about 72 metal atoms, made self-consistent at the one k-point (¼, ¼, ¼). Each run begins with a rough one in PBEsol, which in a charged cell gives a BRMIX warning, as it starts from neutral atoms. Every run is a single point at a structure that r²SCAN relaxed in our DFT code, in a cell that a learned potential had quenched. A defect's structure is a minimum from a search about one site. It needn't be the lowest there, nor its charge the stable one. The cell has one defect for about 100 O, and a uniform background cancels any charge. Its O are matched to the perfect film's by the least movement, which also names any vacant site, and a distance from the defect is from the nearest of that site and its H. r²SCAN and LAK are meta-GGAs, and HSE06 is a screened hybrid. A quadrupole coupling, as NMR sees it, is C_Q = eQV_zz/h, where V_zz is the largest principal value in size of the electric field gradient at the nucleus, with the atoms at rest and no spin. η is that tensor's asymmetry, from 0 to 1, and near 1 the sign of C_Q means little. Q is 2.85783 for ²H, −25.58 for ¹⁷O, 772 for ¹¹⁵In, 107 for ⁷¹Ga and 122 for ⁶⁷Zn, in mb (Pyykkö, Mol. Phys. 116, 1328, 2018), the last good to 8%. The cores are frozen, so their polarisation is left out. The atoms described are any H, any hydroxyl's O, the nearest metal to any H on metal and, where electrons are trapped, the nearby metal or pair of metals whose spheres gain most s electrons in r²SCAN. Beside an H, those must also match the metals that hold the electrons in our DFT code. If that leaves no O or no metal, the most changed one is added, which is that within 4 Å whose 1s level the defect moves most, up or down. In, Ga and Zn count as bonded to O within 2.65, 2.35 and 2.5 Å, and to H within 2.45, 2.2 and 2.25, and H to O within 1.3.", "film's_making": "The film is modelled by 8 cubic, periodic and stoichiometric cells of 168 atoms, with no surface and no hydrogen of their own. A learned potential cooled each from a melt, at 10 K/ps from 1,900 to 700 K, at no pressure. r²SCAN relaxed the cells to zero pressure, though a cube keeps a shear stress of about 1 GPa, and aged them: it put a vacancy (neutral, and +2) or a proton at each O, or a hydride beside each metal atom, relaxed, undid that and relaxed again, and kept any form that was over 0.04 eV lower with no O–O or metal–metal bond. A wider search can still find lower ones. A sputtered or ALD film isn't made so, and its structure may differ.", "known_errors": "Against PySCF's r²SCAN with all electrons in 11 small molecules, the gradients at In, Ga and Zn were on average 10 to 12% too small with the usual potentials, and 2 to 4% with semicore ones, which free the next s and p shells. With either they were about 4% too small at O, and 3% too large at H. In four cells of amorphous InGaZnO₄, semicore potentials raised In's by 10%, Ga's by 9% and Zn's by 4%. No value here is corrected for that. In five defects' cells with the usual potentials, a cutoff of 600 eV or four k-points moved an element's in r²SCAN by under 1% on average. No larger cell was tried, and no second code has repeated a film.", "lab_check": "Against seven measured couplings of Zn, Ga and O in crystalline oxides and hydroxides, r²SCAN's median miss was 20%, which misses our bar of 15%, LAK's 20% and HSE06's 18%. r²SCAN's were 20 to 26% too small at three Ga, 43% at the one Zn, and up to 17% too large at three O. With semicore potentials, which we tried afterwards, its median miss was 18%. We found none at In or H, or in a film.", "series": "Quadrupole couplings: single H atoms in oxygen vacancies in amorphous InGaZnO₄", "cell": {"name": "cell 2, site 164", "atoms_with_no_defect": "In24 Ga24 Zn24 O96", "side_Å": 12.93, "film's_density_g/cm³": 5.84}, "charge": "+1", "hydrogen_is": "H on metal", "metals_about_the_vacant_site_in_the_perfect_film": "InGaZn", "atoms_within_4_Å_of_the_defect_or_described_below,_by_their_numbers_in_this_cell,_xyz_in_Å": "the vacant site: -0.12 -0.18 0.32; H 167: 0.00 0.00 0.00; Ga 29: -0.72 0.55 -1.39; Zn 66: 1.66 -0.76 -0.36; In 11: -1.51 -1.56 1.91; O 149: -2.06 -1.99 -0.09; O 87: 0.09 2.17 -1.66; O 127: -0.80 0.10 2.99; O 107: -0.39 -0.69 -2.66; Zn 67: 1.66 2.37 -0.52; O 109: 2.64 0.82 -1.08; O 154: -2.54 0.75 -1.60; O 99: 2.83 -0.71 1.28; O 159: 1.69 -2.40 -1.25; O 94: 0.10 -2.94 1.97; O 74: -3.28 0.08 1.64; In 8: -2.13 1.66 2.42; Zn 53: 0.16 -2.55 -2.42; O 80: 0.95 3.23 1.08; O 119: -2.39 2.77 0.62; In 12: -3.74 -0.74 -0.36; Zn 49: 2.74 -0.01 3.07", "nuclei": [{"nucleus": "²H of atom 167", "is": "an H on metal", "neighbours_(and_how_many_O_each_metal_has)": "Ga at 1.66 Å (3 O), Zn at 1.86 Å (3 O); nearest O at 2.74 and 2.77 Å", "C_Q_MHz": {"r²SCAN": 0.05, "LAK": 0.051, "HSE06": 0.051}, "η": {"r²SCAN": 0.52, "LAK": 0.52, "HSE06": 0.54}}, {"nucleus": "¹⁷O of atom 127", "is": "the most changed O within 4 Å", "neighbours_(and_how_many_O_each_metal_has)": "In at 2.11 Å (5 O), In at 2.12 Å (5 O), In at 2.13 Å (5 O)", "from_the_defect_Å": 2.77, "in_the_perfect_film": "In at 2.07 Å (5 O), In at 2.11 Å (5 O), In at 2.18 Å (6 O)", "moved_from_there_Å": 0.22, "in_the_perfect_film_in_r²SCAN": {"C_Q_MHz": 6.21, "η": 0.3}, "C_Q_MHz": {"r²SCAN": 5.9, "LAK": 5.41, "HSE06": 6.2}, "η": {"r²SCAN": 0.43, "LAK": 0.44, "HSE06": 0.44}}, {"nucleus": "⁷¹Ga of atom 29", "is": "the nearest metal to an H on metal", "neighbours": "O at 1.80, 1.83 and 1.84 Å; H at 1.66 Å; nearest metal Zn at 2.91 Å", "from_the_defect_Å": 1.66, "in_the_perfect_film": "O at 1.84, 1.84, 1.84 and 1.85 Å; nearest metal Zn at 2.94 Å", "moved_from_there_Å": 0.13, "in_the_perfect_film_in_r²SCAN": {"C_Q_MHz": 11.2, "η": 0.7}, "C_Q_MHz": {"r²SCAN": 13.1, "LAK": 13.1, "HSE06": 13.7}, "η": {"r²SCAN": 0.62, "LAK": 0.6, "HSE06": 0.62}}], "other_atoms_within_4_Å": {"columns": "the atom (and its neighbours), its distance from the defect in Å, C_Q in MHz in the perfect film in r²SCAN, the same here in r²SCAN, LAK and HSE06, and η here in r²SCAN", "rows": ["Zn 66 (3 O and 1 H, was 4 O) 1.86 17.8 -25.1 -25.4 -26.1 0.42", "In 11 (5 O, was 6 O) 2.52 -78 -155 -153 -163 0.43", "O 149 (In2Ga) 2.68 4.58 4.62 4.33 4.81 0.57", "O 87 (InGaZn) 2.74 5.36 5.33 4.93 5.58 0.61", "O 107 (InGaZn) 2.77 4.36 4.12 3.78 4.38 0.48", "Zn 67 (4 O) 2.94 -23.8 -19.9 -20.2 -20.8 0.94", "O 109 (Zn4) 2.97 1.69 1.89 1.78 1.95 0.58", "O 154 (In2GaZn) 3.09 -2.27 -2.56 -2.45 -2.64 0.37", "O 99 (Zn4) 3.15 2.35 -1.94 -1.79 -2.00 0.94", "O 159 (GaZn2) 3.19 5.93 5.38 4.99 5.62 0.37", "O 94 (In3) 3.23 4.91 5.08 4.66 5.38 0.44", "O 74 (In3Zn) 3.44 4.89 4.31 3.98 4.52 0.35", "In 8 (5 O) 3.44 265 220 217 233 0.45", "Zn 53 (4 O) 3.52 20.0 26.3 26.6 26.7 0.53", "O 80 (InGaZn2) 3.53 -2.81 -2.23 -2.03 -2.33 0.37", "O 119 (In2Zn) 3.72 5.15 4.95 4.51 5.24 0.34", "In 12 (6 O) 3.72 -150 154 153 164 0.89", "Zn 49 (4 O) 3.96 -23.4 -20.5 -20.9 -21.4 0.90"]}, "run_times": ["r²SCAN ground state, with core levels and field gradients, in VASP, 2 runs (168 atoms): 807 to 1,333 s each on 16 vCPUs (AMD EPYC).", "LAK ground state, with core levels and field gradients, in VASP (168 atoms): 1,069 s on 16 vCPUs (Intel Xeon).", "HSE06 ground state, with core levels and field gradients, in VASP (168 atoms): 4,633 s on 16 vCPUs (AMD EPYC)."]}